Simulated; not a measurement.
{"step": "OSiO* → SiO* + O*", "face": "tetragonal WSi₂(112)", "about": "Part of a survey of atoms and small clusters of C, B, Si and P, some with N or O, which a precursor or co-reactant might leave in the thermal atomic layer deposition of WSi2 on itself. The slab was cut from the crystal at rev-vdW-DF2's lattice (a = 3.226, c = 7.858 Å), and is 8.4 Å thick, with its lowest 57% of atoms held and Si outermost. In rev-vdW-DF2 it had the lowest surface energy of 19 endings of 9 low-index faces that aren't polar, each in its smallest cell, at chemical potentials midway between those of the film's equilibria with its two neighbouring solids. In rev-vdW-DF2's tests of this slab with Cl, CO and an adatom, a finer k-mesh than the energies' moved an energy of adsorption by up to 0.005 eV (0.3%), a wider cell (where the site was the same) by 0.04 eV (2.4%), and more held layers by 0.09 eV (5.5%), where the percentages are of those energies' mean size. Its outer atoms shift off their symmetric places, in patterns that lie within 0.02 eV a cell of one another. The film is taken to be this form of the crystal, though it may grow in another, or be amorphous.", "method": "Plane-wave PAW DFT in our DFT code. rev-vdW-DF2 made the structures and vibrations, from starts that learned potentials proposed, and r²SCAN+rVV10, optB88-vdW and RPBE are single points on those structures. optB88-vdW is close kin to rev-vdW-DF2, so their agreement shows little, and RPBE has no dispersion, so it binds large fragments too weakly. A star marks what is adsorbed. Each fragment is alone in its cell on a clean face, where a film that grows is crowded and rough. Energies are electronic, with no zero-point energy unless they say so. The slab is W24Si60, with its lowest 48 atoms held, in a cell of 1.24 nm² by 25 Å, with a dipole correction. Its k-mesh is 2×2 shifted for structures and 3×3 for energies, which are extrapolated from a Gaussian smearing of 0.2 eV. Each energy had a search for lower electronic states. rev-vdW-DF2's also tested for a magnet, and the other methods have spin only where it found one. Wavenumbers are with the slab held still, so by the reduced mass the stretch of a bond to one of its atoms is too low, by up to about half where that atom is much the lighter. Reactants and products are each at their lowest found, and apart, from runs that aren't among those timed here. Atoms count as bonded within 1.22 times the sum of their covalent radii plus 0.1 Å, and hollows of different stacking aren't told apart.", "search": "The learned potential PET-MAD began 18 scans and 40 guesses with the bonds half made, and refined the lowest, which it also tried at 24 other places. Another learned potential climbed from 32 copies of the lowest tops. DFT tried 1 of the lowest paths, and a lower one may exist. Moves between sites and conformers are taken to be faster than the step. One calculator jumped between all these structures, which is the likely cause of any warning on its trajectory's energy.", "known_errors": ["Against 15 barriers of small molecules on Ru, Rh, Ir and NiAl, derived from measurements (three are those of functionals that match molecular beams, one of them RPBE), the mean absolute error was 0.41 eV (46% of the mean size) in rev-vdW-DF2, 0.50 (55%) in r²SCAN+rVV10, 0.35 (39%) in optB88-vdW and 0.16 (18%) in RPBE. On average rev-vdW-DF2 put the 7 from the gas 0.56 eV (77%) too low, the 5 splittings on the surface 0.29 eV (31%) too low and the 3 recombinations 0.28 eV (22%) too high. In rev-vdW-DF2, 29 differences between them of over 0.2 eV (0.87 on average) were 58% off, and 86% had the right sign. So rev-vdW-DF2 missed our pass mark (0.2 eV and 25%, with differences under 50% off and 85% right in sign). RPBE met it. Trends between faces are barely tested. No measured case had a halogen, a precursor or a large ligand, or was on Mo or a silicide.", "No measured case had B, Si, P, a bare cluster or a C–C scission, and the error in an energy of formation grows with each atom.", "A random 162 steps were searched again on PET-MAD alone, about three times as hard and from another seed. In rev-vdW-DF2 its top was over 0.1 eV lower (about 14% of a typical barrier) in 24, and that much higher in 11. Only 10 of the lower ones were converged saddles that lead to the products, and those were at most 0.5 eV lower.", "As a test of the program alone, VASP made r²SCAN+rVV10 single points on the same structures for 1099 steps of smaller fragments without spin. Its barriers differed from our DFT code's by a mean 0.004 eV (0.6% of their mean size), and by at most 0.03."], "outcome": "The top is a saddle that was converged on DFT's forces, with a negative curvature along its mode. DFT relaxations from its two sides gave the structures before and after it. Those could stop at 0.05 eV/Å, so either may be a shelf and no true minimum.", "top_above_the_reactants_eV": {"rev-vdW-DF2": 0.81, "r²SCAN+rVV10": 0.98, "optB88-vdW": 0.75, "RPBE": 1.0, "range": "0.25 eV, 28% of their mean size (0.23 eV without RPBE)"}, "reaction_energy_eV": {"rev-vdW-DF2": 0.66, "r²SCAN+rVV10": 0.78, "optB88-vdW": 0.68, "RPBE": 0.79, "range": "0.13 eV, 18% of their mean size (0.12 eV without RPBE)", "signs": "agree"}, "rates": {"about": "By transition-state theory, at kT/h over the highest in free energy of the top and the two sides, with no tunnelling, diffusion or count of equivalent paths. Where two fragments meet, a constant is per site, and is to be multiplied by both coverages. The adsorbate's atoms vibrate harmonically on a rigid slab, with imaginary modes and those under 50 cm⁻¹ raised to that, which understates the entropy of what is loosely bound.", "°C": [200, 300, 400], "forward": {"rev-vdW-DF2_zero_point_change_to_the_top_eV": -0.04, "rev-vdW-DF2_prefactor_over_the_top_at_300_°C_per_s": "8.6e+12", "log10_rate_constant_per_s": {"rev-vdW-DF2": [4.7, 6.1, 7.2], "r²SCAN+rVV10": [2.8, 4.6, 5.9], "optB88-vdW": [5.3, 6.6, 7.6], "RPBE": [2.6, 4.5, 5.7], "range": [2.7, 2.1, 1.9], "range_without_RPBE": [2.5, 2.0, 1.7]}}, "backward": {"rev-vdW-DF2_zero_point_change_to_the_top_eV": 0.0, "rev-vdW-DF2_prefactor_over_the_top_at_300_°C_per_s": "3.3e+12", "log10_rate_constant_per_s": {"rev-vdW-DF2": [11.0, 11.3, 11.4], "r²SCAN+rVV10": [10.4, 10.8, 11.1], "optB88-vdW": [11.7, 11.9, 12.0], "RPBE": [10.2, 10.6, 10.9], "range": [1.5, 1.3, 1.1], "range_without_RPBE": [1.3, 1.1, 0.9]}}}, "in_rev-vdW-DF2": {"apart": {"OSiO*": "O to 1 Si (×2); Si to 3 Si and 1 W", "O*": "O to 2 Si", "SiO*": "O to 1 Si; Si to 4 Si and 1 W"}, "along_the_path": {"before": {"eV_against_the_top_on_the_structures_mesh": -0.21, "parting_O1–Si2_Å": 1.86, "bonded": "O to 2 Si; Si to 1 Si; O to 1 Si"}, "top": {"eV_against_the_top_on_the_structures_mesh": 0.0, "parting_O1–Si2_Å": 2.85, "bonded": "O to 2 Si; Si to 1 Si and 1 W; O to 1 Si"}, "after": {"eV_against_the_top_on_the_structures_mesh": -0.1, "parting_O1–Si2_Å": 4.4, "bonded": "O to 2 Si; Si to 3 Si and 1 W; O to 1 Si"}}, "at_the_top": {"bonds_to_the_slab_Å": {"O1–Si(s)": [1.72, 1.73], "Si2–Si(s)": [2.54], "Si2–W(s)": [2.81], "O3–Si(s)": [1.67]}, "own_bonds_Å": {"Si2–O3": 1.71}, "bader_charge_e": -2.3, "bader_charges_e": {"O1": -1.61, "Si2": 0.94, "O3": -1.62}, "work_function_eV": {"clean": 4.63, "with_it": 4.83}, "d_band_centre_of_the_bonded_atoms_when_clean_eV": -0.31, "largest_move_of_a_slab_atom_Å": 0.63, "wavenumbers_cm-1": "28i 134 193 209 237 499 558 626 684", "structure_Å": "O1 0.00 0.00 0.76; Si2 -0.02 2.76 1.48; O3 -1.66 2.33 1.65; Si(s) -1.21 -0.55 -0.35; Si(s) 1.30 -0.85 0.01; W(s) -0.17 3.66 -1.18; Si(s) -2.08 2.39 0.04"}}, "doubts": ["Some of these results are doubtful; see the notes after them."], "notes_on_the_results": {"doubts": ["OSiO* moves distant atoms of the slab by up to 0.51 Å, so its energy may include a change of the face itself.", "O* moves distant atoms of the slab by up to 0.49 Å, so its energy may include a change of the face itself.", "The top moves distant atoms of the slab by up to 0.48 Å, so its energy may include a change of the face itself."]}, "run_times": ["a search for a fragment's poses with the learned potential PET-MAD (87 atoms): 715 s on 16 vCPUs (Intel Xeon).", "a search for a step's saddles with the learned potential PET-MAD (87 atoms): 1,097 s on 16 vCPUs (Intel Xeon).", "rev-vdW-DF2 search for a saddle and its ends in our DFT code, with the learned potential PET-MAD choosing the steps (87 atoms): 268 s on 16 vCPUs (AMD EPYC).", "rev-vdW-DF2 relaxation of a slab in our DFT code (84 atoms): 26 s on 16 vCPUs (AMD EPYC).", "rev-vdW-DF2 single point on a slab in our DFT code, with a search for lower electronic states, 3 runs (84 to 87 atoms): 16 to 648 s each on 16 vCPUs (AMD EPYC, Intel Xeon).", "r²SCAN+rVV10 single point on a slab in our DFT code, with a search for lower electronic states, 2 runs (84 to 87 atoms): 82 to 306 s each on 16 vCPUs (AMD EPYC, Intel Xeon).", "optB88-vdW single point on a slab in our DFT code, with a search for lower electronic states, 2 runs (84 to 87 atoms): 29 to 118 s each on 16 vCPUs (AMD EPYC, Intel Xeon).", "RPBE single point on a slab in our DFT code, with a search for lower electronic states, 2 runs (84 to 87 atoms): 19 to 46 s each on 16 vCPUs (AMD EPYC).", "searches for saddles and their ends with a learned potential, and not DFT (87 atoms): 17 s on one shared H100.", "rev-vdW-DF2 force constants of an adsorbate by finite differences in our DFT code (87 atoms): 215 s on 16 vCPUs (AMD EPYC)."]}